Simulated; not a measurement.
{"series": "A free film of tetragonal (P4₂/nmc) Hf0.5Zr0.5O2 with (001) faces, 6 layers of cations thick, at its crystal's own lattice, with n × (NH3 taken up) on each face of the cell", "what_changes": "the number n", "about": "These values are gathered from the members' own records, and the series may have further members that aren't given here. A pair of members is compared in the methods that have both. The methods disagree on it if two put it in opposite orders, each by more than any stated margin, and it's otherwise too close to tell if one is within that margin. Signs are counted likewise. A percentage is null where the mean size is within the margin. Agreement between methods doesn't show that they're right.", "quantities": [{"quantity": "the film's energy over the compound's usual crystal, against free NH3 at 0 K, in meV per cation", "methods_and_checks": ["Single points, in VASP unless another code is named, on r²SCAN+rVV10 structures that the learned potential PET-MAD searched, at 0 K with static nuclei. One-shot HSE06 is HSE06's energy and levels on r²SCAN+rVV10's orbitals, without self-consistency. r²SCAN+rVV10's adsorption energies of water, with no vibrations, against 10 heats measured on oxides' powders: 39% off on average (our mark is 25%), and 10 are too large in size; the changes between them are 59% off (mark 50%), and 26 of 33 go the right way. This missed our marks. r²SCAN+rVV10's adsorption energies of water and ammonia, with no vibrations, against 6 from thermal desorption off single faces of TiO2 and MgO: 24% off on average (our mark is 25%), and 5 are too large in size; the changes between them are 40% off (mark 50%), and 6 of 6 go the right way. This met our marks. r²SCAN+rVV10's surface energies with water, against 7 measured on powders: 62% off on average (our mark is 25%), and 0 are too large in size; the changes between them are 92% off (mark 50%), and 13 of 17 go the right way. This missed our marks. A search with twice the effort, from another seed, found a lower form, by over 0.02 J/m², in 3 of 34 films with an ending or moved ions that keep their phase. The largest gain was 0.09 J/m², or 8% of their mean surface energy. The records give the forms so found, but a film with no such start may have missed as much."], "members": [{"member": "n = 1", "note": "It has left its phase, as it was cut. The bare film that its change counts from is only metastable, 0.13 J/m² over one that has left the phase, in r²SCAN+rVV10.", "r²SCAN+rVV10": 281.9, "r²SCAN": 246.1, "PBEsol": 224.0, "LDA": 220.4, "one-shot HSE06": 232.2, "HSE06": 231.1}, {"member": "n = 2", "note": "A film that we count as having left this phase is 0.32 J/m² lower in r²SCAN+rVV10. The first empty level of the film lies so near the vacuum's that it may be a state of the vacuum. Any faces with which it leaves its phase are passed over, so its faces needn't be those that it has at other thicknesses. The bare film that its change counts from is only metastable, 0.13 J/m² over one that has left the phase, in r²SCAN+rVV10.", "r²SCAN+rVV10": 243.7, "r²SCAN": 255.0, "PBEsol": 222.1, "LDA": 137.5, "one-shot HSE06": 297.2, "HSE06": 294.4}], "agreement": {"margin": 3.0, "all methods": {"on_each_member's_sign": {"agree": 2, "disagree": 0}, "on_each_pair's_order": {"agree": 0, "disagree": 1}}, "r²SCAN against r²SCAN+rVV10": {"on_each_member's_sign": {"agree": 2, "disagree": 0}, "on_each_pair's_order": {"agree": 0, "disagree": 1}, "mean_difference": -12.2, "mean_absolute_difference_as_percent_of_the_mean_size": 9.0, "mean_absolute_difference_in_changes_between_members_as_percent_of_their_mean_size": 123.3}, "PBEsol against r²SCAN+rVV10": {"on_each_member's_sign": {"agree": 2, "disagree": 0}, "on_each_pair's_order": {"agree": 0, "disagree": 0, "too_close_to_tell": 1}, "mean_difference": -39.7, "mean_absolute_difference_as_percent_of_the_mean_size": 15.1, "mean_absolute_difference_in_changes_between_members_as_percent_of_their_mean_size": 95.0}, "LDA against r²SCAN+rVV10": {"on_each_member's_sign": {"agree": 2, "disagree": 0}, "on_each_pair's_order": {"agree": 1, "disagree": 0}, "mean_difference": -83.8, "mean_absolute_difference_as_percent_of_the_mean_size": 31.9, "mean_absolute_difference_in_changes_between_members_as_percent_of_their_mean_size": 117.0}, "one-shot HSE06 against r²SCAN+rVV10": {"on_each_member's_sign": {"agree": 2, "disagree": 0}, "on_each_pair's_order": {"agree": 0, "disagree": 1}, "mean_difference": 1.9, "mean_absolute_difference_as_percent_of_the_mean_size": 19.6, "mean_absolute_difference_in_changes_between_members_as_percent_of_their_mean_size": 270.2}, "HSE06 against r²SCAN+rVV10": {"on_each_member's_sign": {"agree": 2, "disagree": 0}, "on_each_pair's_order": {"agree": 0, "disagree": 1}, "mean_difference": -0.05, "mean_absolute_difference_as_percent_of_the_mean_size": 19.3, "mean_absolute_difference_in_changes_between_members_as_percent_of_their_mean_size": 265.7}}}, {"quantity": "the film's gap, in eV", "methods_and_checks": ["Single points, in VASP unless another code is named, on r²SCAN+rVV10 structures that the learned potential PET-MAD searched, at 0 K with static nuclei. One-shot HSE06 is HSE06's energy and levels on r²SCAN+rVV10's orbitals, without self-consistency. The crystals' ionisation energies in HSE06, one-shot or self-consistent, against 9 from photoemission on oxides and GaN: 7% off on average (our mark is 10%), and 3 are too large in size; the changes between them are 71% off (mark 50%), and 24 of 27 go the right way. This missed our marks. A search with twice the effort, from another seed, found a lower form, by over 0.02 J/m², in 3 of 34 films with an ending or moved ions that keep their phase. The largest gain was 0.09 J/m², or 8% of their mean surface energy. The records give the forms so found, but a film with no such start may have missed as much. With hydrogen on the faces, the levels depend on which of several nearly tied arrangements is lowest. In 33 of our first 94 watered films with several forms, those within 0.1 eV of each other differed by over 0.5 eV in the vacuum's step, and by up to 1.9 eV, or 30% of an ionisation energy. One-shot gaps are wider than self-consistent ones by 10% in TiO2, 32% in CeO2, and within 5% of them in our other compounds that had both."], "members": [{"member": "n = 1", "note": "It has left its phase, as it was cut. The bare film that its change counts from is only metastable, 0.13 J/m² over one that has left the phase, in r²SCAN+rVV10.", "r²SCAN+rVV10": 4.57, "one-shot HSE06": 5.76, "HSE06": 5.4}, {"member": "n = 2", "note": "A film that we count as having left this phase is 0.32 J/m² lower in r²SCAN+rVV10. The first empty level of the film lies so near the vacuum's that it may be a state of the vacuum. Any faces with which it leaves its phase are passed over, so its faces needn't be those that it has at other thicknesses. The bare film that its change counts from is only metastable, 0.13 J/m² over one that has left the phase, in r²SCAN+rVV10.", "r²SCAN+rVV10": 3.84, "one-shot HSE06": 4.51, "HSE06": 4.4}], "agreement": {"margin": 0.05, "all methods": {"on_each_member's_sign": {"agree": 2, "disagree": 0}, "on_each_pair's_order": {"agree": 1, "disagree": 0}}, "one-shot HSE06 against r²SCAN+rVV10": {"on_each_member's_sign": {"agree": 2, "disagree": 0}, "on_each_pair's_order": {"agree": 1, "disagree": 0}, "mean_difference": 0.93, "mean_absolute_difference_as_percent_of_the_mean_size": 22.1, "mean_absolute_difference_in_changes_between_members_as_percent_of_their_mean_size": 71.2}, "HSE06 against r²SCAN+rVV10": {"on_each_member's_sign": {"agree": 2, "disagree": 0}, "on_each_pair's_order": {"agree": 1, "disagree": 0}, "mean_difference": 0.695, "mean_absolute_difference_as_percent_of_the_mean_size": 16.5, "mean_absolute_difference_in_changes_between_members_as_percent_of_their_mean_size": 37.0}}}, {"quantity": "the energy of the change from the bare film, against free NH3 at 0 K, in eV for each (NH3 taken up)", "methods_and_checks": ["Single points, in VASP unless another code is named, on r²SCAN+rVV10 structures that the learned potential PET-MAD searched, at 0 K with static nuclei. One-shot HSE06 is HSE06's energy and levels on r²SCAN+rVV10's orbitals, without self-consistency. r²SCAN+rVV10's adsorption energies of water, with no vibrations, against 10 heats measured on oxides' powders: 39% off on average (our mark is 25%), and 10 are too large in size; the changes between them are 59% off (mark 50%), and 26 of 33 go the right way. This missed our marks. r²SCAN+rVV10's adsorption energies of water and ammonia, with no vibrations, against 6 from thermal desorption off single faces of TiO2 and MgO: 24% off on average (our mark is 25%), and 5 are too large in size; the changes between them are 40% off (mark 50%), and 6 of 6 go the right way. This met our marks. r²SCAN+rVV10's surface energies with water, against 7 measured on powders: 62% off on average (our mark is 25%), and 0 are too large in size; the changes between them are 92% off (mark 50%), and 13 of 17 go the right way. This missed our marks. A search with twice the effort, from another seed, found a lower form, by over 0.02 J/m², in 3 of 34 films with an ending or moved ions that keep their phase. The largest gain was 0.09 J/m², or 8% of their mean surface energy. The records give the forms so found, but a film with no such start may have missed as much."], "members": [{"member": "n = 1", "note": "It has left its phase, as it was cut. The bare film that its change counts from is only metastable, 0.13 J/m² over one that has left the phase, in r²SCAN+rVV10.", "r²SCAN+rVV10": -1.599, "r²SCAN": -1.488, "PBEsol": -1.527, "LDA": -1.911, "one-shot HSE06": -1.436, "HSE06": -1.437}, {"member": "n = 2", "note": "A film that we count as having left this phase is 0.32 J/m² lower in r²SCAN+rVV10. The first empty level of the film lies so near the vacuum's that it may be a state of the vacuum. Any faces with which it leaves its phase are passed over, so its faces needn't be those that it has at other thicknesses. The bare film that its change counts from is only metastable, 0.13 J/m² over one that has left the phase, in r²SCAN+rVV10.", "r²SCAN+rVV10": -0.914, "r²SCAN": -0.717, "PBEsol": -0.769, "LDA": -1.204, "one-shot HSE06": -0.523, "HSE06": -0.528}], "agreement": {"margin": 0.03, "all methods": {"on_each_member's_sign": {"agree": 2, "disagree": 0}, "on_each_pair's_order": {"agree": 1, "disagree": 0}}, "r²SCAN against r²SCAN+rVV10": {"on_each_member's_sign": {"agree": 2, "disagree": 0}, "on_each_pair's_order": {"agree": 1, "disagree": 0}, "mean_difference": 0.154, "mean_absolute_difference_as_percent_of_the_mean_size": 12.3, "mean_absolute_difference_in_changes_between_members_as_percent_of_their_mean_size": 12.6}, "PBEsol against r²SCAN+rVV10": {"on_each_member's_sign": {"agree": 2, "disagree": 0}, "on_each_pair's_order": {"agree": 1, "disagree": 0}, "mean_difference": 0.109, "mean_absolute_difference_as_percent_of_the_mean_size": 8.6, "mean_absolute_difference_in_changes_between_members_as_percent_of_their_mean_size": 10.7}, "LDA against r²SCAN+rVV10": {"on_each_member's_sign": {"agree": 2, "disagree": 0}, "on_each_pair's_order": {"agree": 1, "disagree": 0}, "mean_difference": -0.301, "mean_absolute_difference_as_percent_of_the_mean_size": 24.0, "mean_absolute_difference_in_changes_between_members_as_percent_of_their_mean_size": 3.2}, "one-shot HSE06 against r²SCAN+rVV10": {"on_each_member's_sign": {"agree": 2, "disagree": 0}, "on_each_pair's_order": {"agree": 1, "disagree": 0}, "mean_difference": 0.277, "mean_absolute_difference_as_percent_of_the_mean_size": 22.0, "mean_absolute_difference_in_changes_between_members_as_percent_of_their_mean_size": 33.3}, "HSE06 against r²SCAN+rVV10": {"on_each_member's_sign": {"agree": 2, "disagree": 0}, "on_each_pair's_order": {"agree": 1, "disagree": 0}, "mean_difference": 0.274, "mean_absolute_difference_as_percent_of_the_mean_size": 21.8, "mean_absolute_difference_in_changes_between_members_as_percent_of_their_mean_size": 32.7}}}]}